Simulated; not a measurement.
{"formula": "Y4Ti2Nb2O15", "space_group": "Imm2", "property": "large polarons", "method": {"name": "r²SCAN, by Fröhlich's model and Feynman's solution of it, from the band masses, the Born charges and the vibrations at Γ", "program": "dft", "known_error": "In our tests on six simple semiconductors and halides, the electrons' coupling lay within 20% of the value that follows from measurements in five (listed by Devreese, arXiv:cond-mat/0004497) and was half of it in CuCl (whose measured phonon we took from memory), and holes, edges of d or f bands and compounds of Pb, Bi or Po weren't tested."}, "notes": ["The remaining notes are on the crystal's structure and ground state.", "In a wide-gap oxide of Ti, V, Nb, Ta, Mo or W, the gap in r²SCAN is typically 0 to 15% below the measured edge of absorption, by our tests."], "caution": "Some of these results are doubtful; see the notes after them.", "structure": {"cell": {"a": 7.14, "b": 7.277, "c": 10.229}, "sites": [["Y", "4c", 0.2483, 0, 0], ["Y", "4d", 0, 0.2446, 0.2443], ["Ti", "4c", 0.2346, 0, 0.5086], ["Nb", "4d", 0, 0.2377, 0.7444], ["O", "2a", 0, 0, 0.1256], ["O", "2a", 0, 0, 0.4001], ["O", "2a", 0, 0, 0.6341], ["O", "2a", 0, 0, 0.8606], ["O", "2b", 0, 0.5, 0.0658], ["O", "2b", 0, 0.5, 0.3688], ["O", "2b", 0, 0.5, 0.6688], ["O", "8e", 0.2024, 0.3008, 0.8626], ["O", "8e", 0.2293, 0.2295, 0.6117]], "relaxed_in": "r²SCAN", "starting_structure": "a calculated one from the Alexandria database"}, "values": {"electron_frohlich_coupling": null, "electron_polaron_binding_meV": null, "electron_polaron_mass_m_e": null, "hole_frohlich_coupling": null, "hole_polaron_binding_meV": null, "hole_polaron_mass_m_e": null, "mean_longitudinal_polar_phonon_meV": null}, "ground_state": {"method": "r²SCAN", "program": "dft", "energy_above_hull_meV_per_atom": 66, "magnetic_order": "none"}, "notes_on_the_results": {"notes": ["A vibration at Γ is imaginary, at 63i cm⁻¹, so the crystal would distort. That vibration's kinetic energy is 71% Ti and 25% O. The model can't be solved with that vibration. ε∞, which doesn't depend on the vibrations, is 5.46."]}, "run_times": {"this_property": ["r²SCAN DFPT Γ-point phonons, permittivity and Born charges with their ground state (23 atoms, 48 k-points, further k-points of its own for the field's response): 98 s on 16 vCPUs (Intel Xeon).", "r²SCAN single point with band energies, 4 runs (23 atoms, 48 k-points): from 14 s (bands at 30 k-points) to 25 s (bands at 91 k-points) on 16 vCPUs (Intel Xeon), summing to 74 s.", "r²SCAN single point with band energies, 4 runs (23 atoms, 48 k-points): from 10 s (bands at 4 k-points) to 15 s (bands at 24 k-points) on 4 vCPUs (AMD EPYC), summing to 45 s.", "Together these used 49 vCPU-minutes."]}}